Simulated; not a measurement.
{"formula": "Sc4Pd2CuZn", "space_group": "R-3m", "property": "plasma frequency and Fermi velocity", "method": {"name": "r²SCAN", "program": "The DFT code and BoltzTraP2 26.3.1", "known_error": "In our tests on 28 metals, its plasma frequencies missed the measured ones by 13% in the median and were mostly too high, most of all in the magnets Fe and FeSn, at 1.7 and 2.6 times the measured."}, "notes": ["BoltzTraP2 interpolated the bands from 396 irreducible k-points. The sums over the Fermi surface are at 300 K, without spin–orbit coupling. The plasma frequency is Drude's, unscreened. All electrons are taken to have one mean free path λ, which isn't calculated. Correlations that make electrons heavier are left out."], "structure": {"cell": {"a": 4.653, "c": 22.799}, "sites": [["Sc", "6c", 0, 0, 0.1226], ["Sc", "6c", 0, 0, 0.3729], ["Pd", "6c", 0, 0, 0.2473], ["Cu", "3a", 0, 0, 0], ["Zn", "3b", 0, 0, 0.5]], "relaxed_in": "r²SCAN", "starting_structure": "a calculated one from the Alexandria database"}, "values": {"plasma_frequency_eV": 4.59, "rms_fermi_velocity_1e5_m_per_s": 4.85, "resistivity_times_mean_free_path_1e-16_ohm_m2": 12.1, "lowest_plasma_frequency_eV": 4.55, "highest_plasma_frequency_eV": 4.61, "resistivity_times_mean_free_path_along_best_axis_1e-16_ohm_m2": 12.0, "resistivity_times_mean_free_path_along_worst_axis_1e-16_ohm_m2": 12.3}, "ground_state": {"method": "r²SCAN", "program": "dft", "energy_above_hull_meV_per_atom": 11, "magnetic_order": "none"}, "notes_on_the_results": {"notes": ["The plasma frequency is 4.61 eV in the ab plane and 4.55 along c, with a root mean square of 4.59.", "The resistivity times λ is 12.0 × 10⁻¹⁶ Ω m² in the ab plane and 12.3 along c, with a harmonic mean of 12.1."]}, "run_times": {"this_property": ["r²SCAN single point with band energies, 2 runs (8 atoms, 338 k-points): 23 s (bands at 58 k-points) and 33 s (bands at 144 k-points) on 4 vCPUs (Intel Xeon).", "r²SCAN single point with band energies, 3 runs (8 atoms, 338 k-points): from 8 s to 24 s (both of those: bands at 320 k-points) on 16 vCPUs, summing to 46 s.", "BoltzTraP2, band interpolation and Boltzmann transport, 3 runs (8 atoms, 5 bands): from 4 s (58 irreducible k-points) to 5 s (396 irreducible k-points) on 4 vCPUs (AMD EPYC), summing to 14 s.", "Together these used 17 vCPU-minutes."]}}